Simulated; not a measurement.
{"formula": "Tl2NbCl6", "space_group": "I4/mmm", "property": "band gap", "method": {"name": "HSE06, without phonons or spin–orbit coupling", "program": "dft", "known_error": "In our one test on a magnet of a 4d or 5d metal HSE06's gap was about 2 eV wider than the measured one, and in 44 magnetic insulators of 3d metals it missed by 0.7 eV on average."}, "notes": ["Whether the gap is direct is judged in the zone of the magnetic cell, which is twice as large as the crystal's primitive cell and folds its bands.", "Spin–orbit coupling, which is left out, may narrow this gap.", "In our tests on 202 insulators with thallium, it took 0.15 eV off the gap in the median, and up to 1.0.", "An atomic sphere holds only a third to three quarters of a 4d or 5d ion's spin.", "The remaining notes are on the crystal's structure and ground state.", "r²SCAN+rVV10 can choose the wrong magnetic order, or give one to a crystal that really has none."], "values": {"band_gap_eV": 1.44, "gap_type": "indirect", "least_direct_gap_eV": 1.61, "band_gap_with_spin_orbit_eV": null, "sizes_of_the_largest_moments_within_atomic_spheres_μB": {"Nb": 0.62}}, "structure": {"cell": {"a": 7.169, "c": 9.247}, "sites": [["Tl", "4d", 0, 0.5, 0.25], ["Nb", "2a", 0, 0, 0], ["Cl", "4e", 0, 0, 0.256], ["Cl", "8h", 0.2407, 0.2407, 0]], "relaxed_in": "r²SCAN+rVV10", "starting_structure": "a calculated one, made by putting other elements into a structure from the Materials Project or the Crystallography Open Database and relaxing it with the learned potential PET-OMat"}, "ground_state": {"method": "r²SCAN+rVV10", "program": "dft", "energy_above_hull_meV_per_atom": 0, "band_gap_eV": 0.29, "band_gap_with_spin_orbit_eV": 0.27, "magnetic_order": "antiferromagnetic"}, "notes_on_the_results": {"notes": ["HSE06 with spin–orbit coupling isn't set up here for magnets. The change that the coupling makes in r²SCAN+rVV10 would leave a gap of 1.42 eV, but what it does to this partly filled shell there needn't hold in HSE06.", "The remaining notes are on the crystal's structure and ground state.", "The crystal's relaxation began in space group Fm-3m with 9 atoms in the primitive cell, and didn't keep that symmetry."]}, "run_times": {"this_property": ["HSE06 single point with band energies, 2 runs (18 atoms, 3×3×3 k-mesh, bands at 5 k-points, spin-polarised): 49 to 66 s each on 16 vCPUs (Intel Xeon)."]}}